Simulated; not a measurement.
{"formula": "LaY4Rh5", "space_group": "P4/mmm", "property": "optical response and colour of a metal", "method": {"name": "r²SCAN", "program": "dft", "known_error": "In our tests on 21 metals, its reflectance near 633 nm missed the measured one by 4 percentage points in the median, but by 19 to 28 in copper, TiN and AuAl₂, and in an earlier test by 38 in VN."}, "notes": ["The spectrum is that of independent particles, without local fields or spin–orbit coupling. The free electrons' damping isn't calculated, but taken as 0.1 eV. The transitions between bands are smeared by 0.1 eV, and their lifetimes, which would smooth peaks and dips, are left out.", "A reflectance is a flat surface's at normal incidence, and the colour is that of its mirror reflection in daylight. They and ε are means over polarisations. The film is free-standing and has that mean ε, and the sunlight is AM1.5G. The sphere is far smaller than the wavelength, and a value for a range is a mean over photon energy. The dip is the lowest clear local minimum from 390 to 750 nm, and its place is only rough.", "r²SCAN misplaces the f levels of La, so the transitions from or to them are unreliable.", "The lowest plasmon is taken as the first energy at which ε₁ rises through zero with an ε₂ under 2, or under 5 if that zero is sharp. The strongest peak of energy loss can lie far higher. Over 8 eV ε₁ often grazes zero, so the plasmon can be many eV wide, and another zero could have counted. Its energy hasn't been tested against measurement."], "structure": {"cell": {"a": 3.423, "c": 17.508}, "sites": [["La", "1a", 0, 0, 0], ["Y", "2g", 0, 0, 0.2054], ["Y", "2g", 0, 0, 0.4019], ["Rh", "1d", 0.5, 0.5, 0.5], ["Rh", "2h", 0.5, 0.5, 0.1103], ["Rh", "2h", 0.5, 0.5, 0.3043]], "relaxed_in": "r²SCAN", "starting_structure": "a calculated one from the Alexandria database"}, "values": {"unscreened_plasma_energy_of_free_electrons_eV": 4.24, "least_unscreened_plasma_energy_over_polarisations_eV": 4.15, "polarisation_of_plasmon_and_onset": "none, as they are those of the mean ε", "lowest_plasmon_eV": 11.27, "interband_onset_eV": null, "reflectance_percent": {"450 nm": 39, "550 nm": 41, "633 nm": 54, "650 nm": 55}, "permittivity_at_633_nm": {"ε1": -4.3, "ε2": 11}, "dip_in_reflectance": {"wavelength_nm": 480, "reflectance_percent": 38}, "interband_ε2": {"0.5 eV": 73, "0.75 eV": 44, "1 eV": 33, "1.25 eV": 23, "1.5 eV": 16, "2 eV": 10, "3 eV": 11, "5 eV": 9.3}, "plasmonic_quality_−ε1/ε2_at_633_nm": 0.4, "colour_CIELAB": {"L*": 72, "a*": 8, "b*": 5, "C*": 10}, "sunlight_absorbed_by_an_opaque_piece_percent": 41, "daylight_through_a_10_nm_film_percent": 42, "width_of_hyperbolic_range_eV": 0.0, "absorption_of_a_small_sphere_in_water_um2_per_um3": {"400 to 700 nm": 21, "700 to 1350 nm": 6.2}, "mean_interband_ε2_from_800_to_2500_nm": 34}, "ground_state": {"method": "r²SCAN", "program": "dft", "energy_above_hull_meV_per_atom": 42, "magnetic_order": "none"}, "notes_on_the_results": {"notes": ["The free electrons' plasma energy is 4.24 eV (4.3 across c and 4.2 along c). The mean ε₁ first rises through zero at 2.25 eV, but with an ε₂ of 9.2 that is too damped to count as a plasmon. The lowest zero that is sharp, or has little loss, is the plasmon at 11.27 eV.", "Up to 8 eV, the mean ε₂ of the transitions between bands has a local peak of 13 at 4.3 eV. It is already over 1 at 0.3 eV, the lowest energy that is looked at, so no onset is given. A clear window, in which it stays under 1 just above the plasmon, is looked for only where the plasmon lies under 5 eV.", "The absorption of a small sphere of it in water has no strong, clear peak between 0.5 and 5 eV, but rises to 55 μm² per μm³ by 5 eV. The sphere's plasmon needs ε₁ near −3.5 and a small ε₂.", "From 4.35 eV to 4.42 eV, ε₁ is negative for one polarisation and positive for another, and that is the widest of several such stretches. But to count as hyperbolic it has to be larger in size than ε₂ in both, and no such range is 0.05 eV wide. Within that stretch it comes nearest at 4.37 eV, where ε is −0.46 + 14i across c and 0.35 + 12i along c."]}, "run_times": {"this_property": ["r²SCAN single point with independent-particle optics (10 atoms, 324 k-points, 162-point k-mesh for the optics, 188 bands, k·p interpolation between the k-points): 2.5 min on 4 vCPUs (AMD EPYC)."]}}